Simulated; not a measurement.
{"formula": "Bi5Se8", "space_group": "F-43m", "property": "electric field gradients and quadrupole couplings", "method": {"name": "r²SCAN+rVV10", "program": "dft", "known_error": "In our tests on 74 crystals, 83 quadrupole couplings of various elements lay typically 10% from the measured ones, and within 25% four times in five, though small ones can be far off."}, "notes": ["The gradients are for atoms at rest. Vzz is the tensor's principal value of largest size. A coupling is the size of eQVzz/h, for the isotope's tabulated quadrupole moment Q (Stone, IAEA, INDC(NDS)-0833, 2021, and for Bi arXiv:2503.19488). A site's number counts its element's sites in the structure's order. The gradients are calculated with harder PAW data than usual, which can change the gradients at elements other than Bi by about a tenth.", "Spin–orbit coupling is left out, which can move the gradients at and beside Bi. In our tests it moved some heavy elements' by next to nothing, and Bi's in Bi₂Se₃ by over half."], "caution": "Some of these results are doubtful; see the notes after them.", "structure": {"cell": {"a": 11.97}, "sites": [["Bi", "4a", 0, 0, 0], ["Bi", "16e", 0.3839, 0.3839, 0.3839], ["Se", "16e", 0.1309, 0.1309, 0.1309], ["Se", "16e", 0.6215, 0.6215, 0.6215]], "relaxed_in": "r²SCAN+rVV10", "starting_structure": "a calculated one from the Alexandria database"}, "values": {"sites": {"Bi1": {"Vzz_1e21_V_per_m2": 0.0}, "Bi2": {"Vzz_1e21_V_per_m2": -6.66, "asymmetry": 0.0, "Vzz_axis": "along ⟨111⟩", "isotope": "209Bi", "quadrupole_coupling_size_MHz": 67.9, "highest_NQR_line_MHz": 11.3}, "Se1": {"Vzz_1e21_V_per_m2": 26.5, "asymmetry": 0.0}, "Se2": {"Vzz_1e21_V_per_m2": 0.78, "asymmetry": 0.0}}}, "ground_state": {"method": "r²SCAN+rVV10", "program": "dft", "energy_above_hull_meV_per_atom": 115, "magnetic_order": "none"}, "notes_on_the_results": {"notes": ["By Löwdin's projections, Bi2's p orbital along the axis of Vzz holds 0.80 electrons, and the two across it 0.76 each on average. These counts move charge from anions to cations, so they compare only between sites with like neighbours, and to about 0.03 electron. In our tests an imbalance of under 0.2 electron followed the gradient poorly.", "At Se1 and Se2, a coarser mesh of k-points may change the gradient by up to a quarter, or by 0.04 × 10²¹ V/m² where it is small."]}, "run_times": {"this_property": ["r²SCAN+rVV10 single point with electric field gradients (13 atoms, 432 k-points, 800 eV cutoff): 45 s on 16 vCPUs (AMD EPYC).", "r²SCAN+rVV10 single point with electric field gradients (13 atoms, 6×6×6 k-mesh, 800 eV cutoff): 88 s on 4 vCPUs (AMD EPYC).", "r²SCAN+rVV10 single point (13 atoms, 6×6×6 k-mesh): 36 s on 4 vCPUs (AMD EPYC).", "Together these used 20 vCPU-minutes."]}}